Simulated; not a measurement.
{"formula": "Sn3N4", "space_group": "Fd-3m", "property": "Seebeck coefficient against doping and temperature", "of": {"carriers": "electrons"}, "method": {"name": "Boltzmann equation at a constant relaxation time, on r²SCAN's bands with spin–orbit coupling", "program": "The DFT code and BoltzTraP2 26.3.1", "known_error": "In our tests on 18 doped crystals with gaps under 1 eV in r²SCAN, it missed 76 measured coefficients by 24 μV/K in the median, and nine in ten by under 100."}, "notes": ["BoltzTraP2 interpolated the bands from 177 k-points that symmetry leaves distinct, and misses further points near the edges by about 2 meV.", "Each mass is that of one parabolic band with as many electrons and the same conductivity or Seebeck coefficient. Those are of the electrons alone, and count the undoped crystal's own among them.", "While one sign of carrier conducts, the coefficient depends on how the relaxation time changes with energy, and not on its length. The second set of values has scattering in proportion to the density of states, which in doped crystals missed measurements by more, nearly always falling short, and sometimes had the wrong sign.", "The highest power factor is sought among the dopings of 10¹⁷ to 10²¹ per cm³ that give the coefficient the carriers' own sign, and leave the Fermi level within 0.5 eV of the gap.", "Doping only moves the Fermi level in the static crystal's bands, which is crude at 10²¹ per cm³. Phonon drag and polarons are left out, and whether the crystal can be so doped or so heated isn't calculated."], "caution": "Some of these results are doubtful; see the notes after them.", "values": {"net_doping_per_cm3": [1e+18, 1e+19, 1e+20, 1e+21], "seebeck_coefficient_microvolt_per_K": {"300 K": [-225, -77, null, null], "600 K": [-314, -139, -42, null], "900 K": [-344, -186, -63, null]}, "seebeck_coefficient_with_scattering_by_density_of_states_microvolt_per_K": {"300 K": [-177, -45, null, null], "600 K": [-260, -91, -12, null], "900 K": [-296, -130, -20, null]}, "conductivity_over_relaxation_time_1e18_per_ohm_m_s": {"300 K": [0.22, 2.0, null, null], "600 K": [0.21, 1.9, 14, null], "900 K": [0.23, 1.8, 14, null]}, "undoped_seebeck_coefficient_microvolt_per_K": {"600 K": -584, "900 K": -364}, "undoped_seebeck_coefficient_with_scattering_by_density_of_states_microvolt_per_K": {"600 K": -620, "900 K": -372}, "undoped_conductivity_over_relaxation_time_1e18_per_ohm_m_s": {"600 K": 0.0032, "900 K": 0.098}, "undoped_carriers_of_each_sign_per_cm3": {"600 K": 1.4e+16, "900 K": 4.8e+17}, "fermi_level_above_the_conduction_band_bottom_eV": {"300 K": [0.01, 0.13, null, null], "600 K": [-0.05, 0.11, 0.5, null], "900 K": [-0.12, 0.08, 0.48, null]}, "conductivity_mass_in_electron_masses": {"300 K": [0.13, 0.14, null, null], "600 K": [0.14, 0.15, 0.2, null], "900 K": [0.15, 0.15, 0.2, null]}, "seebeck_mass_in_electron_masses": {"300 K": [0.12, 0.12, null, null], "600 K": [0.12, 0.13, 0.15, null], "900 K": [0.13, 0.13, 0.15, null]}, "highest_power_factor_over_relaxation_time_1e10_W_per_m_K2_s": {"300 K": 1.4, "600 K": 3.8, "900 K": 6.8}, "doping_at_that_power_factor_per_cm3": {"300 K": 4e+18, "600 K": 1e+19, "900 K": 2e+19}, "seebeck_coefficient_at_that_power_factor_microvolt_per_K": {"300 K": -134, "600 K": -137, "900 K": -134}, "gap_of_these_bands_eV": 0.92}, "structure": {"origin_choice": 2, "cell": {"a": 9.037}, "sites": [["Sn", "8a", 0.125, 0.125, 0.125], ["Sn", "16d", 0.5, 0.5, 0.5], ["N", "32e", 0.259, 0.259, 0.259]], "relaxed_in": "r²SCAN", "starting_structure": "a calculated one from the Materials Project"}, "ground_state": {"method": "r²SCAN", "program": "dft", "energy_above_hull_meV_per_atom": 89, "magnetic_order": "none"}, "notes_on_the_results": {"notes": ["The undoped crystal's own electrons and holes change the coefficient by 10 μV/K or more up to 10¹⁸ per cm³ at 900 K, and the second set's often at heavier doping and lower temperature too. Those values hang on the gap, and on giving electrons and holes the same relaxation time. r²SCAN usually makes a gap too narrow. HSE06 gives these bands a gap of 1.64 eV.", "The bands have a gap of 0.92 eV, against a gap of 0.92 eV without spin–orbit coupling.", "Within 0.3 eV of their bottom, the conduction bands have minima at Γ (one valley).", "The undoped values hang on the gap, and the coefficient above all on the assumption that electrons and holes have the same relaxation time. At 600 K they hold only for a perfect crystal, since a real one's defects can outnumber so few carriers. At 600 K the coefficient can be tens of μV/K off, since the sums count no state over 18 kT from the Fermi level. At 300 K the gap is too wide for the sums to give them.", "A null Seebeck coefficient at one doping is where the Fermi level would lie over 0.5 eV beyond the gap, which wasn't calculated.", "The remaining notes are on the crystal's structure and ground state.", "At its size, the gap in r²SCAN is typically 20 to 40% too narrow, by our tests, and can be under half the real one."]}, "run_times": {"this_property": ["r²SCAN+SOC single point with band energies, 4 runs (14 atoms, 5×5×5 k-mesh): from 7 s (bands at 7 k-points) to 19 s (bands at 98 k-points) on 16 vCPUs (AMD EPYC), summing to 52 s.", "BoltzTraP2, band interpolation and Boltzmann transport (14 atoms, 11 bands, 177 irreducible k-points): 8 s on 4 vCPUs (Intel Xeon).", "BoltzTraP2, band interpolation and search for valleys (14 atoms, 11 bands, 177 irreducible k-points): 9 s on 4 vCPUs (Intel Xeon).", "Together these used 15 vCPU-minutes."]}}